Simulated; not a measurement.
{"formula": "Zn2FeAl3O8", "space_group": "R-3m", "property": "surface energy and band edges", "of": {"face": "(1 0 -1 4)", "terminations": ["Zn2Al2O4, with 2 O at 1.28 Å beneath it as cut", "2 O, with FeAl at 0.18 Å beneath it as cut"]}, "method": {"name": "r²SCAN+U (U = 2.5 eV on Fe) on a slab", "program": "dft"}, "notes": ["The cut breaks 12.8 Al–O (1.91 to 1.94 Å), 4.3 Fe–O (2.01 Å) and 4.3 Zn–O (1.95 to 1.98 Å) bonds per nm², for the two new faces together.", "The slab's two sides differ, so its energy and stress are their means, and any pair of numbers is in the order of the terminations.", "With a U, the d or f electrons at a face may have several states, and no other was sought.", "The slab is bare and stoichiometric. A learned potential (PET-OMat) chose its cut.", "The remaining notes are on the crystal's structure and ground state.", "In our tests on oxides, the gap in r²SCAN with a U missed measured ones by 0.5 eV on average, and was about as often too wide as too narrow.", "r²SCAN+U can choose the wrong magnetic order, or give one to a crystal that really has none."], "caution": "Some of these results are doubtful; see the notes after them.", "structure": {"cell": {"a": 5.745, "c": 14.334}, "sites": [["Zn", "6c", 0, 0, 0.3743], ["Fe", "3a", 0, 0, 0], ["Al", "9d", 0.5, 0, 0.5], ["O", "6c", 0, 0, 0.2364], ["O", "18h", 0.1516, 0.8484, 0.0927]], "relaxed_in": "r²SCAN+U (U = 2.5 eV on Fe)", "starting_structure": "a calculated one, made by putting other elements into a structure from the Materials Project or the Crystallography Open Database and relaxing it with the learned potential PET-OMat", "slab": {"atoms": 168, "thickness_A": 17.4, "surface_cell": {"a": 5.74, "b": 16.35, "gamma": 90.0}}}, "values": {"mean_surface_energy_J_per_m2": null, "ionisation_energy_eV": null, "electron_affinity_eV": null}, "ground_state": {"method": "r²SCAN+U", "program": "dft", "energy_above_hull_meV_per_atom": 10, "magnetic_order": "antiferromagnetic"}, "notes_on_the_results": {"notes": ["As cut, the slab has an electric field inside, from a polar cut or from charge that passes between its sides, and it wasn't relaxed. Another termination of this face needn't have one. Such a field tilts a slab's levels, and makes its energy depend on its thickness. So its figures are unreliable, and none is given as a value."], "on_the_method": {"known_error": "None applies, since it gives no value."}}, "run_times": {"this_property": ["The learned potential PET-OMat, first guess at the structure, which DFT may not use (28 atoms): 9 s on 4 vCPUs (Intel Xeon).", "The learned potential PET-OMat, screening and relaxations of candidate slabs, 8 runs: from 9 s (at most 96 atoms) to 9.1 min (at most 200 atoms, 8 faces) on 16 vCPUs, summing to 22 min.", "r²SCAN+U relaxation in a fixed cell, 5 runs (spin-polarised, cell with vacuum): from 53 s (84 atoms, 6 k-points, 5 steps) to 11 min (168 atoms, 9 k-points, 7 steps) on 16 vCPUs (AMD EPYC), summing to 29 min.", "r²SCAN+U relaxation in a fixed cell (224 atoms, 14 k-points, spin-polarised, cell with vacuum, 6 steps): 22 min on 32 vCPUs (AMD EPYC).", "r²SCAN+U single point, 21 runs (spin-polarised): from 9 s (28 atoms, 80 k-points) to 26 min (168 atoms, 40 k-points, cell with vacuum) on 16 vCPUs (AMD EPYC), summing to 1.9 h.", "r²SCAN+U single point (28 atoms, 54 k-points, spin-polarised): 29 s on 4 vCPUs (AMD EPYC).", "r²SCAN+U single point, 3 runs (224 atoms, 30 k-points, spin-polarised, cell with vacuum): 13 to 77 min each on 32 vCPUs, summing to 2.0 h.", "r²SCAN+U single point, 2 runs (28 atoms, spin-polarised): 30 s (48 k-points) and 5.2 min (140 k-points) on 4 vCPUs (AMD EPYC).", "r²SCAN+U single point (28 atoms, 810 k-points, spin-polarised): 12 s on one H100 GPU.", "r²SCAN+U single point (140 atoms, 30 k-points, spin-polarised, cell with vacuum): 19 min on 32 vCPUs (AMD EPYC).", "r²SCAN+U single point (140 atoms, 10 k-points, spin-polarised, cell with vacuum): 3.6 min on 16 vCPUs (AMD EPYC).", "r²SCAN+U single point with band energies, 3 runs (spin-polarised, cell with vacuum): from 3.5 min (140 atoms, 8 k-points, bands at 18 k-points) to 12 min (168 atoms, 9 k-points, bands at 14 k-points) on 16 vCPUs (AMD EPYC), summing to 25 min.", "r²SCAN+U single point with band energies (28 atoms, 32 k-points, bands at 1 k-point, spin-polarised): 18 s on 4 vCPUs (AMD EPYC).", "r²SCAN+U single point with band energies (224 atoms, 30 k-points, bands at 14 k-points, spin-polarised, cell with vacuum): 53 min on 32 vCPUs (Intel Xeon).", "HSE06 single point with band energies (28 atoms, 32 k-points, bands at 2 k-points, spin-polarised): 47 s on 16 vCPUs (AMD EPYC).", "HSE06 single point, 3 runs (spin-polarised, cell with vacuum): from 6.1 min (84 atoms, 6 k-points) to 13 min (112 atoms, 4 k-points) on 16 vCPUs (AMD EPYC), summing to 29 min.", "HSE06 single point (140 atoms, 8 k-points, spin-polarised, cell with vacuum): 35 min on 32 vCPUs (Intel Xeon).", "r²SCAN+U relaxation in a fixed cell, 2 runs (140 atoms, spin-polarised, cell with vacuum): 7.7 min (3 k-points, 7 steps) and 25 min (14 k-points, 6 steps) on 16 vCPUs (AMD EPYC).", "r²SCAN+U relaxation in a fixed cell (140 atoms, 3 k-points, spin-polarised, cell with vacuum, 8 steps): 8 s on one H100 GPU.", "Together these used 201 vCPU-hours and 20 s of an H100.", "These runs were for 8 cuts of its faces together."]}}